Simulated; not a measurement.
{"formula": "Ca4MgSe5", "space_group": "R-3m", "property": "lattice thermal conductivity", "of": {"temperature_K": 300}, "method": {"name": "the phonons' Boltzmann equation with three-phonon, four-phonon and isotope scattering, and wave-like tunnelling between branches, on forces from r²SCAN+rVV10", "program": "The DFT code, phono3py 4.13 and FourPhonon 1.3, with our own scripts for the force constants", "known_error": "In our test of r²SCAN near 300 K on 44 crystals that are bonded in three dimensions, it lay typically 13% above single crystals' measured values and 50% above polycrystals', and one in ten was off by a factor of 2."}, "notes": ["Ca and Mg are ordered here on sites with like surroundings, over which a real sample may mix them at random. The conductivity is the ordered model's. Scattering by disorder is left out, so the disordered alloy's may be several times lower, above all where it mixes unlike masses.", "The conductivity is a mean over directions, for the perfect lattice as it is at 0 K, whether or not that survives to this temperature.", "The force constants were fitted to the forces in 96 randomly displaced supercells, with Born charges found by perturbation theory with r²SCAN.", "The strongest bonds set the cubic forces' share, which says little of a loosely held atom.", "The carriers' medians are weighted by the heat that each mode carries, and that of the free path needn't be the product of the other two. These medians follow whichever modes still carry the heat, so more scattering can raise them.", "Branches are counted from the lowest at each wavevector.", "The phonons' mesh has 867 wavevectors, and a listed mode's share of the heat is that of all its equivalent wavevectors together. The modes nearest Γ also stand for the longer waves that the mesh misses, so their shares, and those of the lowest frequencies, depend on the mesh.", "Tunnelling between branches is in the conductivity, and is left out of the shares of the heat and of the medians.", "An element's sites are numbered in the order in which the structure lists them.", "Wavevectors q are in the reciprocal axes of the conventional cell.", "The remaining notes are on the crystal's structure and ground state.", "The gap in r²SCAN+rVV10 is typically 20 to 30% too narrow, by our tests."], "structure": {"cell": {"a": 4.114, "c": 50.422}, "sites": [["Ca", "6c", 0, 0, 0.2009], ["Ca", "6c", 0, 0, 0.3974], ["Mg", "3a", 0, 0, 0], ["Se", "3b", 0, 0, 0.5], ["Se", "6c", 0, 0, 0.0983], ["Se", "6c", 0, 0, 0.3038]], "relaxed_in": "r²SCAN+rVV10", "starting_structure": "a calculated one from the Alexandria database"}, "values": {"conductivity_W_per_m_K": 6.6, "conductivity_by_axis_W_per_m_K": {"a": 6.3, "b": 6.3, "c": 7.2}, "isotopically_pure_conductivity_W_per_m_K": 6.9, "conductivity_in_100_nm_grains_W_per_m_K": 4.9, "frequency_below_which_heat_is_carried_in_100_nm_grains_cm-1": {"50%": 97, "90%": 146}, "percent_of_heat_by_the_lowest_three_branches_in_100_nm_grains": 32, "lattice_thermal_diffusivity_mm2_per_s": 4.1, "isochoric_heat_capacity_MJ_per_m3_K": 1.6, "heat_carriers": {"median_free_path_nm": 17, "median_speed_km_per_s": 2.4, "median_lifetime_ps": 7.7, "percent_of_heat_capacity_that_carries_half_the_heat": 5.0}, "frequency_below_which_heat_is_carried_cm-1": {"50%": 85, "90%": 141}, "percent_of_heat_by_frequency_cm-1": {"0 to 40": 19, "40 to 60": 13, "60 to 80": 13, "80 to 100": 16, "100 to 120": 16, "120 to 140": 13, "140 to 160": 5, "160 to 180": 1, "over 180": 5}, "percent_of_heat_by_branch": {"1": 16, "2": 12, "3": 15, "4": 7, "5": 8, "6": 6, "7 to 30": 36}, "modes_that_carry_the_most_heat": [{"branch": 3, "at": "q = (0, 0, 1)", "equivalent_wavevectors": 2, "frequency_cm-1": 33, "speed_km_per_s": 5.0, "lifetime_ps": 120, "percent_of_heat": 4.3}, {"branch": 1, "at": "q = (0, 1/17, 1)", "equivalent_wavevectors": 6, "frequency_cm-1": 24, "speed_km_per_s": 2.8, "lifetime_ps": 91, "percent_of_heat": 2.3}, {"branch": 1, "at": "q = (1/17, 1/17, 0)", "equivalent_wavevectors": 6, "frequency_cm-1": 27, "speed_km_per_s": 2.8, "lifetime_ps": 100, "percent_of_heat": 1.9}, {"branch": 1, "at": "q = (1/17, 0, 1)", "equivalent_wavevectors": 6, "frequency_cm-1": 24, "speed_km_per_s": 2.8, "lifetime_ps": 78, "percent_of_heat": 1.9}, {"branch": 3, "at": "q = (1/17, 1/17, 1)", "equivalent_wavevectors": 12, "frequency_cm-1": 45, "speed_km_per_s": 2.6, "lifetime_ps": 64, "percent_of_heat": 1.8}, {"branch": 3, "at": "q = (1/17, 0, 0)", "equivalent_wavevectors": 6, "frequency_cm-1": 28, "speed_km_per_s": 5.1, "lifetime_ps": 22, "percent_of_heat": 1.7}, {"branch": 2, "at": "q = (2/17, 0, 1)", "equivalent_wavevectors": 6, "frequency_cm-1": 35, "speed_km_per_s": 2.5, "lifetime_ps": 110, "percent_of_heat": 1.6}, {"branch": 2, "at": "q = (1/17, 0, 1)", "equivalent_wavevectors": 6, "frequency_cm-1": 25, "speed_km_per_s": 2.9, "lifetime_ps": 37, "percent_of_heat": 1.0}], "heat_capacity_weighted_anharmonic_linewidth_percent_of_frequency": 1.5, "cubic_forces_at_classical_thermal_displacements_percent_of_harmonic": 19, "four_phonon_percent_of_heat_carrying_phonons_scattering": 12, "tunnelling_percent_of_conductivity": 6}, "ground_state": {"method": "r²SCAN+rVV10", "program": "dft", "energy_above_hull_meV_per_atom": 14, "magnetic_order": "none"}, "notes_on_the_results": {"notes": ["The conductivity would be 16% higher without four-phonon scattering, and 1% higher in the relaxation-time approximation.", "Our own correction for the longest sound waves, which phono3py's mesh samples poorly, gives 6% of the conductivity.", "The grains' walls are taken to scatter every phonon. The conductivity in grains includes 0.40 W/(m K) of tunnelling, which was calculated again with the walls' scattering added to the modes' widths.", "Tunnelling isn't calculated again for the mean values without four-phonon scattering and with one isotope of each element, but is held at 0.40 W/(m K).", "By the fitted force constants, the lowest optical mode at Γ is 61 cm⁻¹, moving the atoms mostly perpendicular to c, with 70% of its kinetic energy on Se (43% on Se2 and 27% on Se3) and 30% on Ca (23% on Ca2); and the lowest mode of the waves that double the cell, at q = (0, 0, 3/2), is 30 cm⁻¹, moving the atoms mostly perpendicular to c, with 67% of its kinetic energy on Se (34% on Se2 and 25% on Se1) and 33% on Ca (23% on Ca1 and 10% on Ca2). Under 40 cm⁻¹ the fit can be off by tens of cm⁻¹, and can hide a weak instability. A mode can be low because its atoms are heavy, so these shares needn't show which atom is held most loosely.", "A separate calculation of its harmonic spectrum, by frozen waves, found no imaginary mode at its own wavevectors."]}, "run_times": {"this_property": ["Drawing of randomly displaced supercells: 1 s on 4 vCPUs (AMD EPYC).", "r²SCAN+rVV10 single point, 92 runs: from 8 s (30 atoms, 9 k-points) to 42 s (50 atoms, 24 k-points) on 16 vCPUs (AMD EPYC), summing to 18 min.", "r²SCAN+rVV10 single point, 8 runs: from 14 s (40 atoms, 4 k-points) to 21 s (30 atoms, 8 k-points) on 4 vCPUs (AMD EPYC), summing to 2.3 min.", "r²SCAN DFPT permittivity and Born charges with their ground state (10 atoms, 49 k-points, further k-points of its own for the field's response): 26 s on 16 vCPUs (AMD EPYC).", "phono3py and FourPhonon, phonon Boltzmann transport with three-phonon scattering and randomly sampled four-phonon processes, after a fit of force constants to given forces (10 atoms, 867 three-phonon q-points): 3.2 min on 16 vCPUs (Intel Xeon).", "Together these used 6.1 vCPU-hours."]}}